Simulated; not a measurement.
{"formula": "Cu3Ga2(SeO3)6", "space_group": "P2_1/c", "property": "surface energy and band edges", "of": {"face": "(1 0 1)", "termination": "O, with SeO at 0.65 Å, Se (out of SeO3) at 0.90 Å, 2 O at 1.10 Å, 3 O (out of SeO3) at 1.45 Å, Se at 1.60 Å, O at 2.13 Å and GaO at 2.47 Å beneath it as cut"}, "method": {"name": "r²SCAN on a slab", "program": "dft"}, "notes": ["The cut isn't flat, but goes round some atoms.", "The cut breaks 4.9 Ga–O (1.96 to 2.09 Å) and 3.2 Cu–O (1.99 Å) bonds per nm², for the two new faces together.", "The slab is bare and stoichiometric. A learned potential (PET-OMat) chose its cut and starting positions, from which r²SCAN relaxed it, with its middle held.", "The remaining notes are on the crystal's structure and ground state.", "r²SCAN can choose the wrong magnetic order, or give one to a crystal that really has none."], "caution": "Some of these results are doubtful; see the notes after them.", "structure": {"cell": {"a": 12.279, "b": 8.19, "c": 7.605, "beta": 95.84}, "sites": [["Cu", "2a", 0, 0, 0], ["Cu", "4e", 0.1206, 0.1243, 0.3681], ["Ga", "4e", 0.3254, 0.5064, 0.1342], ["Se", "4e", 0.1069, 0.6885, 0.1877], ["Se", "4e", 0.2866, 0.0972, 0.0517], ["Se", "4e", 0.4561, 0.698, 0.862], ["O", "4e", -0.0009, 0.7335, 0.5427], ["O", "4e", 0.017, 0.5362, 0.2451], ["O", "4e", 0.1781, 0.0323, 0.154], ["O", "4e", 0.177, 0.594, 0.0364], ["O", "4e", 0.2465, 0.0171, 0.8496], ["O", "4e", 0.2498, 0.1985, 0.5126], ["O", "4e", 0.3673, 0.7331, 0.1913], ["O", "4e", 0.3869, 0.526, 0.9116], ["O", "4e", 0.4463, 0.1107, 0.756]], "relaxed_in": "r²SCAN", "starting_structure": "a measured one from the Crystallography Open Database", "slab": {"atoms": 174, "thickness_A": 18.5, "surface_cell": {"a": 8.19, "b": 15.09, "gamma": 90.0}}}, "values": {"surface_energy_J_per_m2": null, "ionisation_energy_eV": null, "electron_affinity_eV": null}, "ground_state": {"method": "r²SCAN", "program": "dft", "energy_above_hull_meV_per_atom": 0, "magnetic_order": "antiferromagnetic"}, "notes_on_the_results": {"notes": ["More than 3.5 Å below the face, neighbouring atoms move 1.1 Å against each other as the slab relaxes, so it may no longer be a piece of this crystal. So its figures are unreliable, and none is given as a value.", "The remaining notes are on the crystal's structure and ground state.", "Without a U, the gap in r²SCAN of a compound with moments on an open d shell can be several times too narrow."], "on_the_method": {"known_error": "None applies, since it gives no value."}}, "run_times": {"this_property": ["The learned potential PET-OMat, first guess at the structure, which DFT may not use (58 atoms): 12 s on 4 vCPUs (Intel Xeon).", "The learned potential PET-OMat, screening and relaxations of candidate slabs, 6 runs: from 8 s (at most 96 atoms) to 17 min (at most 200 atoms, 12 faces) on 16 vCPUs (AMD EPYC), summing to 29 min.", "r²SCAN relaxation in a fixed cell, 6 runs (spin-polarised, cell with vacuum): from 5.7 min (116 atoms, 4 k-points, 10 steps) to 29 min (174 atoms, 6 k-points, 15 steps) on 16 vCPUs (Intel Xeon), summing to 87 min.", "r²SCAN single point, 15 runs (spin-polarised): from 50 s (58 atoms, 24 k-points) to 15 min (174 atoms, 6 k-points, cell with vacuum) on 16 vCPUs, summing to 98 min.", "r²SCAN single point (174 atoms, 40 k-points, spin-polarised, cell with vacuum): 32 min on 32 vCPUs (Intel Xeon).", "r²SCAN single point with band energies, 4 runs (spin-polarised): from 31 s (58 atoms, 12 k-points, bands at 1 k-point) to 30 min (174 atoms, 12 k-points, bands at 17 k-points, cell with vacuum) on 16 vCPUs, summing to 84 min.", "HSE06 single point with band energies (58 atoms, 8 k-points, bands at 1 k-point, spin-polarised): 2.6 min on 32 vCPUs (Intel Xeon).", "HSE06 single point (116 atoms, 4 k-points, spin-polarised, cell with vacuum): 23 min on 16 vCPUs (Intel Xeon).", "HSE06 single point (116 atoms, 6 k-points, spin-polarised, cell with vacuum): 15 min on 32 vCPUs (Intel Xeon).", "Together these used 112 vCPU-hours.", "These runs were for 3 cuts of its faces together."]}}